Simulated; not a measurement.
{"material": "Al(111) on Pd₂Si(10−11) (Fe₂P structure)", "family": "metal films on ceramics with which they would react", "design": {"metal": "Al(111)", "substrate": "Pd2Si(10-11)"}, "interface": "Al(111) on Pd₂Si(10−11) (Fe₂P structure)", "metal_structure": "fcc", "model": "A clean film on a clean face, at 0 K. It is strained to a common cell with at least six of its atoms to a layer, and never to a smaller one or a multiple of that, even where the two lattices match, so it usually meets the face at many different sites. The work of adhesion is the work to part them, or twice the metal's surface energy if that is less. The contact angle follows from it by the Young–Dupré equation.", "method": "r²SCAN+rVV10 with PAW at 450 eV, in the DFT code. The learned potential PET-MAD searched for the face's reconstruction and the film's placing, and DFT relaxed the lowest that it found, with the ceramic's lower half held and the film's outer layers rigid. There is no dipole correction. Each material's crystal and surface energy, and an insulator's band edges, were calculated once beforehand, and aren't among this design's timed runs.", "check_against_measurements": {"summary": "This method failed its check. On 45 pairs that would react, changes in the work of adhesion were 1.3 J/m² from those of liquid drops, mostly read at second hand, where 0.45 was allowed and predicting none gives 0.94. Under half of the large changes had the right sign. The drops' works were divided by 0.78, for temperature. A real drop lies on the products of its reaction, while this film lies on the unreacted crystal. The angle was not scored, and the height and any barrier are unchecked.", "properties": {}}, "work_of_adhesion_J_per_m2": 2.06, "work_to_part_J_per_m2": 2.66, "work_to_part_before_sides_relax_J_per_m2": 3.14, "work_to_part_by_PET_MAD_J_per_m2": 2.28, "given_back_as_sides_relax_J_per_m2": {"film": 0.18, "ceramic": 0.29}, "contact_angle_degrees": 0, "metal_surface_energy_J_per_m2": 1.03, "ceramic_surface_energy_mean_of_both_faces_J_per_m2": 1.93, "first_layer_above_highest_ceramic_atom_angstrom": 1.63, "first_layer_to_nearest_ceramic_atom": {"Al–Pd": {"least_angstrom": 2.41, "mean_angstrom": 2.58, "film_atoms": 12, "film_atoms_near_the_least": 11, "near_means_within_angstrom": 0.35}, "Al–Si": {"least_angstrom": 2.58, "mean_angstrom": 3.05, "film_atoms": 12, "film_atoms_near_the_least": 7, "near_means_within_angstrom": 0.35}}, "in_the_top_angstrom_of_a_cell_of_the_bare_face": "2 Pd and 2 Si", "area_angstrom2": 85.1, "film_principal_strains": [0.053, -0.0225], "angle_as_laid_between_film_shortest_in_plane_bond_and_face_shortest_repeat_degrees": 22.2, "k_mesh": [4, 2, 1], "crystals": ["Pd₂Si is indexed in P-62m, with a = 6.460 Å, c = 3.479 Å, as DFT relaxed it. It started from the Crystallography Open Database's entry 9017376, which PET-MAD relaxed first."], "structure_relaxed_by_PET_MAD": {"cell_angstrom": [[-4.493, 5.801, 0.0], [-10.181, -5.801, 0.0], [0.0, 0.0, 27.822]], "elements": ["Pd", "Pd", "Pd", "Pd", "Pd", "Pd", "Si", "Si", "Pd", "Pd", "Si", "Si", "Si", "Si", "Pd", "Pd", "Pd", "Pd", "Pd", "Pd", "Pd", "Pd", "Pd", "Pd", "Si", "Si", "Pd", "Pd", "Si", "Si", "Si", "Si", "Pd", "Pd", "Pd", "Pd", "Pd", "Pd", "Pd", "Pd", "Pd", "Pd", "Si", "Si", "Pd", "Pd", "Si", "Si", "Si", "Si", "Pd", "Pd", "Pd", "Pd", "Al", "Al", "Al", "Al", "Al", "Al", "Al", "Al", "Al", "Al", "Al", "Al", "Al", "Al", "Al", "Al", "Al", "Al", "Al", "Al", "Al", "Al", "Al", "Al", "Al", "Al", "Al", "Al", "Al", "Al", "Al", "Al", "Al", "Al", "Al", "Al", "Al", "Al", "Al", "Al", "Al", "Al", "Al", "Al", "Al", "Al", "Al", "Al"], "positions_angstrom": [[-10.584, -0.358, 5.5], [-3.247, -0.358, 5.5], [-5.583, 1.277, 5.825], [-8.427, -4.524, 5.825], [-11.185, -4.386, 6.166], [-8.341, 1.415, 6.166], [-9.874, -2.426, 6.376], [-7.03, 3.374, 6.376], [-12.352, -1.913, 6.878], [-5.015, -1.913, 6.878], [-3.288, 1.673, 6.707], [-10.625, 1.673, 6.707], [-14.265, -0.186, 7.255], [-6.928, -0.186, 7.255], [-4.877, 3.381, 7.457], [-7.721, -2.42, 7.457], [-9.458, -0.333, 8.05], [-2.121, -0.333, 8.05], [-4.834, 0.491, 8.306], [-12.172, 0.491, 8.306], [-10.018, -3.676, 8.591], [-7.174, 2.124, 8.591], [-2.618, 2.236, 9.062], [-9.955, 2.236, 9.062], [-11.46, -1.576, 9.264], [-4.123, -1.576, 9.264], [-3.855, 4.677, 9.725], [-6.708, -1.095, 9.73], [-4.979, 2.443, 9.758], [-7.804, -3.345, 9.768], [-1.286, 0.608, 10.213], [-8.646, 0.613, 10.232], [-9.387, -1.659, 10.593], [-6.545, 4.166, 10.576], [-3.846, 0.484, 10.977], [-11.158, 0.458, 10.969], [-6.603, 1.289, 11.199], [-9.384, -4.585, 11.198], [-11.672, -3.052, 11.628], [-8.842, 2.894, 11.692], [-4.284, 3.048, 12.095], [-7.089, -2.738, 12.088], [-13.008, -0.878, 12.1], [-5.727, -0.804, 12.119], [-8.201, -0.334, 13.178], [-0.716, -0.306, 13.213], [-9.412, -2.764, 12.802], [-6.646, 3.201, 12.839], [-2.746, 1.442, 13.206], [-10.137, 1.329, 13.083], [-10.922, -1.063, 13.432], [-3.596, -0.808, 13.496], [-5.654, 1.138, 13.727], [-8.22, -4.71, 13.727], [-16.575, -0.754, 15.476], [-18.986, 3.468, 14.678], [-16.484, 2.642, 15.299], [-19.167, -2.117, 15.474], [-21.34, 2.303, 15.638], [-18.83, 0.759, 15.622], [-21.592, -3.329, 15.385], [-23.771, 0.903, 15.408], [-21.441, -0.582, 15.312], [-24.597, -4.904, 15.459], [-26.605, -0.457, 15.613], [-24.035, -1.92, 15.359], [-17.246, 0.954, 17.712], [-14.954, -0.529, 17.74], [-17.172, 3.813, 17.734], [-19.894, -0.574, 17.75], [-17.528, -1.972, 17.793], [-19.626, 2.404, 17.76], [-22.437, -1.969, 17.696], [-20.083, -3.443, 17.774], [-22.224, 0.871, 17.75], [-24.976, -3.343, 17.684], [-22.656, -4.803, 17.77], [-24.757, -0.476, 17.683], [-18.022, 2.425, 20.019], [-15.676, 0.974, 20.019], [-13.33, -0.476, 20.019], [-20.568, 0.974, 20.019], [-18.222, -0.476, 20.019], [-15.875, -1.926, 20.019], [-23.113, -0.476, 20.019], [-20.767, -1.926, 20.019], [-18.421, -3.376, 20.019], [-25.658, -1.926, 20.019], [-23.312, -3.376, 20.019], [-20.966, -4.826, 20.019], [-16.591, -0.476, 22.322], [-18.738, 3.875, 22.322], [-16.392, 2.425, 22.322], [-19.136, -1.926, 22.322], [-21.284, 2.425, 22.322], [-18.937, 0.974, 22.322], [-21.682, -3.376, 22.322], [-23.829, 0.974, 22.322], [-21.483, -0.476, 22.322], [-24.227, -4.826, 22.322], [-26.374, -0.476, 22.322], [-24.028, -1.926, 22.322]]}, "structure_relaxed_by_DFT": {"cell_angstrom": [[-4.493, 5.801, 0.0], [-10.181, -5.801, 0.0], [0.0, 0.0, 27.822]], "elements": ["Pd", "Pd", "Pd", "Pd", "Pd", "Pd", "Si", "Si", "Pd", "Pd", "Si", "Si", "Si", "Si", "Pd", "Pd", "Pd", "Pd", "Pd", "Pd", "Pd", "Pd", "Pd", "Pd", "Si", "Si", "Pd", "Pd", "Si", "Si", "Si", "Si", "Pd", "Pd", "Pd", "Pd", "Pd", "Pd", "Pd", "Pd", "Pd", "Pd", "Si", "Si", "Pd", "Pd", "Si", "Si", "Si", "Si", "Pd", "Pd", "Pd", "Pd", "Al", "Al", "Al", "Al", "Al", "Al", "Al", "Al", "Al", "Al", "Al", "Al", "Al", "Al", "Al", "Al", "Al", "Al", "Al", "Al", "Al", "Al", "Al", "Al", "Al", "Al", "Al", "Al", "Al", "Al", "Al", "Al", "Al", "Al", "Al", "Al", "Al", "Al", "Al", "Al", "Al", "Al", "Al", "Al", "Al", "Al", "Al", "Al"], "positions_angstrom": [[-10.584, -0.358, 5.5], [-3.247, -0.358, 5.5], [-5.583, 1.277, 5.825], [-8.427, -4.524, 5.825], [-11.185, -4.386, 6.166], [-8.341, 1.415, 6.166], [-9.874, -2.426, 6.376], [-7.03, 3.374, 6.376], [-12.352, -1.913, 6.878], [-5.015, -1.913, 6.878], [-3.288, 1.673, 6.707], [-10.625, 1.673, 6.707], [-14.265, -0.186, 7.255], [-6.928, -0.186, 7.255], [-4.877, 3.381, 7.457], [-7.721, -2.42, 7.457], [-9.458, -0.333, 8.05], [-2.121, -0.333, 8.05], [-4.834, 0.491, 8.306], [-12.172, 0.491, 8.306], [-10.018, -3.676, 8.591], [-7.174, 2.124, 8.591], [-2.618, 2.236, 9.062], [-9.955, 2.236, 9.062], [-11.46, -1.576, 9.264], [-4.123, -1.576, 9.264], [-3.852, 4.687, 9.719], [-6.711, -1.083, 9.728], [-4.979, 2.45, 9.736], [-7.81, -3.337, 9.738], [-1.27, 0.612, 10.189], [-8.633, 0.617, 10.212], [-9.381, -1.649, 10.567], [-6.53, 4.183, 10.551], [-3.867, 0.48, 10.961], [-11.167, 0.451, 10.923], [-6.606, 1.318, 11.192], [-9.375, -4.581, 11.193], [-11.653, -3.031, 11.599], [-8.82, 2.981, 11.646], [-4.272, 3.067, 12.057], [-7.086, -2.761, 12.034], [-12.984, -0.875, 12.083], [-5.749, -0.788, 12.101], [-8.143, -0.35, 13.151], [-0.718, -0.297, 13.187], [-9.407, -2.767, 12.77], [-6.644, 3.232, 12.828], [-2.757, 1.47, 13.16], [-10.082, 1.351, 12.985], [-10.864, -1.012, 13.368], [-3.596, -0.775, 13.486], [-5.64, 1.158, 13.702], [-8.221, -4.711, 13.715], [-16.571, -0.737, 15.434], [-18.978, 3.476, 14.618], [-16.488, 2.57, 15.316], [-19.142, -2.132, 15.44], [-21.325, 2.294, 15.603], [-18.834, 0.75, 15.586], [-21.551, -3.356, 15.322], [-23.763, 0.864, 15.32], [-21.42, -0.598, 15.272], [-24.563, -4.93, 15.444], [-26.558, -0.495, 15.542], [-24.018, -1.958, 15.279], [-17.239, 0.957, 17.676], [-14.961, -0.549, 17.73], [-17.151, 3.834, 17.702], [-19.888, -0.568, 17.708], [-17.516, -1.974, 17.754], [-19.602, 2.42, 17.723], [-22.43, -1.981, 17.636], [-20.069, -3.445, 17.742], [-22.224, 0.866, 17.707], [-24.957, -3.357, 17.663], [-22.639, -4.829, 17.72], [-24.745, -0.483, 17.629], [-18.037, 2.428, 19.989], [-15.691, 0.978, 19.989], [-13.344, -0.472, 19.989], [-20.582, 0.978, 19.989], [-18.236, -0.472, 19.989], [-15.89, -1.923, 19.989], [-23.128, -0.472, 19.989], [-20.781, -1.923, 19.989], [-18.435, -3.373, 19.989], [-25.673, -1.923, 19.989], [-23.327, -3.373, 19.989], [-20.98, -4.823, 19.989], [-16.606, -0.472, 22.292], [-18.753, 3.878, 22.292], [-16.406, 2.428, 22.292], [-19.151, -1.923, 22.292], [-21.298, 2.428, 22.292], [-18.952, 0.978, 22.292], [-21.696, -3.373, 22.292], [-23.843, 0.978, 22.292], [-21.497, -0.472, 22.292], [-24.241, -4.823, 22.292], [-26.388, -0.472, 22.292], [-24.042, -1.923, 22.292]]}, "work_of_adhesion_is_capped": "The calculated work to part is larger than the metal's own work of cohesion, so the work of adhesion is the latter. The work to part is the interface's, and a margin of under about 0.1 J/m² doesn't settle which would break first.", "notes_on_the_results": {"warnings": ["By PET-MAD's energies of known phases, these two would react, by 0.33 eV an atom. This is their contact before any new phase has grown."]}, "run_times": ["search of a film's placings with PET-MAD (102 atoms): 96 s on 16 vCPUs (AMD EPYC).", "r²SCAN+rVV10 relaxation of a slab, 5 runs (48 to 102 atoms): 51 to 890 s each on 16 vCPUs (Intel Xeon)."]}